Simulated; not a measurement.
{"formula": "Rb3Ge2Br7", "space_group": "P2_1/c", "property": "electric field gradients and quadrupole couplings", "method": {"name": "r²SCAN+rVV10", "program": "dft", "known_error": "In our tests on 74 crystals, 83 quadrupole couplings of various elements lay typically 10% from the measured ones, and within 25% four times in five, though small ones can be far off."}, "notes": ["The gradients are for atoms at rest. Vzz is the tensor's principal value of largest size. A coupling is the size of eQVzz/h, for the isotope's tabulated quadrupole moment Q (Stone, IAEA, INDC(NDS)-0833, 2021). A site's number counts its element's sites in the structure's order.", "The remaining notes are on the crystal's structure and ground state.", "The gap of a halide in r²SCAN+rVV10 is typically 25 to 35% too narrow, by our tests."], "caution": "Some of these results are doubtful; see the notes after them.", "structure": {"cell": {"a": 9.965, "b": 12.609, "c": 13.091, "beta": 101.09}, "sites": [["Rb", "4e", 0.0507, 0.1773, 0.4667], ["Rb", "4e", 0.2796, 0.6828, 0.3615], ["Rb", "4e", 0.3868, 0.1932, 0.8119], ["Ge", "4e", 0.1766, 0.0081, 0.1461], ["Ge", "4e", 0.3602, 0.5454, 0.0717], ["Br", "4e", 0.0831, 0.1888, 0.2004], ["Br", "4e", 0.1623, 0.0585, 0.9557], ["Br", "4e", 0.1774, 0.006, 0.6731], ["Br", "4e", 0.1985, 0.5565, 0.8981], ["Br", "4e", 0.2748, 0.7264, 0.614], ["Br", "4e", 0.412, 0.1624, 0.5473], ["Br", "4e", 0.4296, 0.0558, 0.1955]], "relaxed_in": "r²SCAN+rVV10", "starting_structure": "a measured one from the Crystallography Open Database"}, "values": {"sites": {"Rb1": {"Vzz_1e21_V_per_m2": 1.61, "asymmetry": 0.51, "isotope": "87Rb", "quadrupole_coupling_size_MHz": 5.2, "highest_NQR_line_MHz": 2.71}, "Rb2": {"Vzz_1e21_V_per_m2": -2.29, "asymmetry": 0.96, "isotope": "87Rb", "quadrupole_coupling_size_MHz": 7.38, "highest_NQR_line_MHz": 4.21}, "Rb3": {"Vzz_1e21_V_per_m2": -2.37, "asymmetry": 0.42, "isotope": "87Rb", "quadrupole_coupling_size_MHz": 7.64, "highest_NQR_line_MHz": 3.93}, "Ge1": {"Vzz_1e21_V_per_m2": -4.76, "asymmetry": 0.06, "isotope": "73Ge", "quadrupole_coupling_size_MHz": 22.6, "highest_NQR_line_MHz": 3.76}, "Ge2": {"Vzz_1e21_V_per_m2": -5.73, "asymmetry": 0.86, "isotope": "73Ge", "quadrupole_coupling_size_MHz": 27.1, "highest_NQR_line_MHz": 4.24}, "Br1": {"Vzz_1e21_V_per_m2": 23.2, "asymmetry": 0.15, "Vzz_axis": "towards a neighbouring Ge", "isotope": "79Br", "quadrupole_coupling_size_MHz": 173, "highest_NQR_line_MHz": 87.0}, "Br2": {"Vzz_1e21_V_per_m2": 26.3, "asymmetry": 0.04, "Vzz_axis": "towards a neighbouring Ge", "isotope": "79Br", "quadrupole_coupling_size_MHz": 196, "highest_NQR_line_MHz": 98.3}, "Br3": {"Vzz_1e21_V_per_m2": 26.8, "asymmetry": 0.13, "Vzz_axis": "towards a neighbouring Ge", "isotope": "79Br", "quadrupole_coupling_size_MHz": 200, "highest_NQR_line_MHz": 100}, "Br4": {"Vzz_1e21_V_per_m2": 29.2, "asymmetry": 0.05, "Vzz_axis": "towards a neighbouring Ge", "isotope": "79Br", "quadrupole_coupling_size_MHz": 218, "highest_NQR_line_MHz": 109}, "Br5": {"Vzz_1e21_V_per_m2": 12.4, "asymmetry": 0.11, "Vzz_axis": "towards a neighbouring Ge", "isotope": "79Br", "quadrupole_coupling_size_MHz": 92.7, "highest_NQR_line_MHz": 46.5}, "Br6": {"Vzz_1e21_V_per_m2": 19.6, "asymmetry": 0.09, "Vzz_axis": "towards a neighbouring Ge", "isotope": "79Br", "quadrupole_coupling_size_MHz": 147, "highest_NQR_line_MHz": 73.4}, "Br7": {"Vzz_1e21_V_per_m2": 28.6, "asymmetry": 0.1, "Vzz_axis": "towards a neighbouring Ge", "isotope": "79Br", "quadrupole_coupling_size_MHz": 214, "highest_NQR_line_MHz": 107}}}, "ground_state": {"method": "r²SCAN+rVV10", "program": "dft", "energy_above_hull_meV_per_atom": 0, "magnetic_order": "none"}, "notes_on_the_results": {"notes": ["By Löwdin's projections, Br3's p orbital along the axis of Vzz holds 1.61 electrons, and the two across it 1.93 each on average; Br4's p orbital along the axis of Vzz holds 1.58 electrons, and the two across it 1.92 each on average; Br7's p orbital along the axis of Vzz holds 1.60 electrons, and the two across it 1.92 each on average. These counts move charge from anions to cations, so they compare only between sites with like neighbours, and to about 0.03 electron. In our tests such counts followed large changes of a gradient, but not always those of about 10%.", "Where the asymmetry is near 1, Vzz's sign and axis say little."]}, "run_times": {"this_property": ["r²SCAN+rVV10 single point with electric field gradients (48 atoms, 24 k-points): 44 s on 16 vCPUs (AMD EPYC).", "r²SCAN+rVV10 single point (48 atoms, 24 k-points): 74 s on 16 vCPUs (AMD EPYC).", "Together these used 31 vCPU-minutes."]}}